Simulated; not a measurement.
{"formula": "CdCO3", "space_group": "R-3c", "property": "elastic stiffness", "method": {"name": "r²SCAN, from the stresses under strains of about 1% with the atoms relaxed, at 0 K", "program": "dft", "known_error": "In our tests of r²SCAN on semiconductors and insulators without moments, the bulk modulus was typically 6% from the measured one (167 crystals), and the shear modulus 4%, mostly too high (57)."}, "notes": ["The constants are the independent ones, in Voigt's notation, with x along a and y in the plane of a and b.", "The first three moduli are a polycrystal's, as Hill's means of Reuss's and Voigt's bounds, and they give the sound speeds and the Debye temperature. The hydrostatic bulk modulus is a single crystal's, in the limit of zero pressure. The minimum conductivity is Cahill's estimate of what vibrations alone would carry in the same solid fully disordered, at high temperature, and isn't the crystal's.", "An elastically stable crystal can still have unstable vibrations.", "The remaining notes are on the crystal's structure and ground state.", "The gap in r²SCAN is typically 20 to 30% too narrow, by our tests."], "structure": {"cell": {"a": 4.944, "c": 16.296}, "sites": [["Cd", "6b", 0, 0, 0], ["C", "6a", 0, 0, 0.25], ["O", "18e", 0.2601, 0, 0.25]], "relaxed_in": "r²SCAN", "starting_structure": "a measured one from the Crystallography Open Database"}, "values": {"bulk_modulus_GPa": 106, "shear_modulus_GPa": 36.0, "young_modulus_GPa": 97.0, "poisson_ratio": 0.35, "elastically_stable": true, "elastic_constants_GPa": {"C11": 193, "C12": 100, "C13": 81.2, "C33": 107, "C44": 36.1, "C14": 15.4}, "density_g_per_cm3": 4.98, "hydrostatic_bulk_modulus_GPa": 99.8, "bulk_modulus_bounds_GPa": [99.8, 113], "shear_modulus_bounds_GPa": [32.9, 39.0], "universal_anisotropy_index": 1.1, "bulk_over_shear_modulus": 2.96, "young_moduli_along_x_y_z_GPa": [108, 108, 62.1], "linear_compressibilities_along_x_y_z_per_TPa": [1.42, 1.42, 7.18], "longitudinal_sound_speed_km_per_s": 5.57, "transverse_sound_speed_km_per_s": 2.69, "mean_sound_speed_km_per_s": 3.02, "debye_temperature_K": 398, "minimum_lattice_thermal_conductivity_W_per_m_K": 1.2}, "measured": ["The measured bulk modulus is 97 GPa, at room temperature, by x-ray diffraction under pressure (Zhang and Reeder, American Mineralogist, 1999).", "A bulk modulus that is fitted to volumes under pressure depends on how fast the fit lets it rise with pressure, and can be off by several per cent. At room temperature it also tends to lie below its value at 0 K.", "Measured: bulk modulus 98 GPa (powder, 295 K, X-ray P-V data to 7.3 GPa).", "Measured: density 5.026 g/cm³ (hexagonal).", "Measured: density 5.03 g/cm³ (otavite, calculated from X-ray cell).", "Measured: density 5.0265 g/cm³ (otavite, X-ray)."], "ground_state": {"method": "r²SCAN", "program": "dft", "energy_above_hull_meV_per_atom": 0, "magnetic_order": "none"}, "run_times": {"this_property": ["r²SCAN relaxation in a fixed cell for the elastic constants, 4 runs (10 atoms, 196 k-points): from 7 s (4 steps) to 14 s (5 steps) on 16 vCPUs (AMD EPYC), summing to 38 s.", "r²SCAN relaxation in a fixed cell for the elastic constants (10 atoms, 196 k-points, 1 step): 8 s on 4 vCPUs (AMD EPYC).", "Together these used 11 vCPU-minutes."]}}